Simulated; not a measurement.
{"material": "amorphous Si₄₈Se₃₂Te₂₀", "family": "selector and phase-change alloys", "design": {"base": "Si", "second": "Se", "second_percent": 32, "third": "Te", "third_percent": 20, "fourth": null, "fourth_percent": 0}, "nominal_atomic_percent": {"Se": 32.0, "Si": 48.0, "Te": 20.0}, "method": "One cell of this glass, which learned potentials quenched from the melt and DFT then relaxed. One cell's values scatter about the glass's. The melts were cooled under a load, which was chosen to bring six trial glasses near their measured densities. So fast a quench leaves more disorder than a real glass has, and the composition may really crystallise or unmix. VASP then calculated the cells in r²SCAN+rVV10 at one k-point, without spin. A cell counts as relaxed if no force is over 0.15 eV/Å. A learned potential proposes how the ions follow a strain or a field, and directions in which it slides are pinned. That can leave one cell's modulus a fifth too high. The moduli are Voigt's averages, an upper bound. Neighbours are counted within 0.4 Å of the sum of their covalent radii but not across four-membered rings, and their means are over the atoms. The mean bond length averages each kind of bond's median. The formation energy is from the elements' crystals and molecules, whose runs had their own cutoff and k-meshes, with no correction. The electrons' responses are plain r²SCAN's. The spectrum is of independent electrons on a finer mesh, with the empty bands raised by HSE06's shift. Tauc's line is fitted where α is 100,000 to 400,000 per cm. The index is at 1550 nm, from that spectrum alone. The index leaves out the defects' absorption, below the Tauc gap or under 0.25 eV in r²SCAN. A nearly gapless cell's index can be a fifth from the others'.", "check_against_measurements": {"summary": "Against measurements on chalcogenide films and glasses, this method's mean error, and its root-mean-square error in a change, were: density 3% low and 4% (32 cases, and 1 with no value); Young's modulus 14% low and 20% (32 cases); index 7% high and 11% (18 cases); dielectric constant κ 4% high and 24% (8 cases, and 2 with no value); Tauc gap 22% low and 29% (27 cases). Over amorphous materials of all sorts, they were 1% high and 2% for 50 bond lengths, and 1% high and 13% for 53 coordination numbers. Between like materials the Tauc gap did no better than predicting no change. There were too few cases to judge dielectric constant κ. No formation energy or thermal conductivity was compared.", "properties": {"density": {"bar": "met", "least_change_taken_as_resolved": "10%"}, "Young's modulus": {"bar": "missed, with an error in a change of 20%, against a bar of 13% and 44% for predicting no change", "least_change_taken_as_resolved": "22%"}, "refractive index": {"bar": "missed, with an error in a change of 11%, against a bar of 3.5% and 22% for predicting no change", "least_change_taken_as_resolved": "13%"}, "mean bond length": {"bar": "missed, with an error in a change of 2.7% among films, against a bar of 2% and 22% for predicting no change", "least_change_taken_as_resolved": "4%"}, "mean coordination number": {"bar": "missed, with an error in a change of 13% (15% among films), against a bar of 10% and 69% for predicting no change", "least_change_taken_as_resolved": "17%"}}, "failed": {"Tauc gap, between like materials": "an error in a change of 29%, against a bar of 9% and 24% for predicting no change"}}, "atoms_in_the_cell": {"Se": 32, "Si": 48, "Te": 20}, "density_g_per_cm3": 3.551, "youngs_modulus_gpa": 26.267, "mean_coordination": 2.96, "mean_bond_length_angstrom": 2.379, "formation_energy_ev_per_atom": -0.145, "static_dielectric_constant": 8.029, "refractive_index": 2.619, "tauc_gap_ev": 1.761, "bulk_modulus_gpa": 17.139, "shear_modulus_gpa": 10.553, "electronic_dielectric_constant": 6.558, "hse06_gap_between_levels_at_gamma_ev": 1.593, "failures": [], "structure_from_the_learned_potential": {"cubic_cell_side_angstrom": 14.415, "positions_angstrom": {"Se": [[6.129, 3.478, 0.815], [0.033, 11.374, 12.236], [6.607, 3.915, 8.619], [13.992, 10.756, 1.86], [8.714, 10.701, 6.97], [3.158, 13.041, 7.098], [3.256, 6.127, 0.974], [7.612, 7.342, 7.192], [10.417, 5.147, 13.826], [14.265, 14.073, 7.884], [9.25, 6.031, 3.404], [10.903, 9.018, 5.2], [9.128, 1.003, 0.356], [2.381, 2.832, 4.509], [8.403, 2.79, 3.515], [1.508, 3.023, 8.485], [2.186, 14.323, 10.449], [3.07, 13.279, 13.632], [6.696, 13.421, 8.643], [12.013, 2.79, 1.927], [4.636, 0.986, 3.288], [5.088, 4.956, 12.017], [2.825, 12.039, 3.397], [3.122, 9.757, 0.829], [4.598, 1.526, 6.879], [7.328, 7.054, 0.217], [10.412, 7.549, 10.091], [7.518, 9.583, 11.459], [3.961, 6.521, 8.567], [13.477, 2.033, 11.035], [1.295, 0.863, 1.617], [12.589, 14.374, 0.174]], "Si": [[4.982, 0.04, 14.095], [12.925, 9.949, 11.402], [8.494, 2.127, 5.704], [7.081, 5.941, 12.627], [0.567, 1.176, 9.47], [2.359, 7.867, 14.187], [8.464, 6.734, 9.256], [1.71, 10.18, 2.596], [8.657, 4.185, 12.69], [9.965, 3.816, 6.641], [1.431, 4.809, 1.554], [5.866, 5.876, 7.444], [14.405, 7.567, 14.093], [5.312, 13.768, 6.812], [12.226, 7.141, 5.193], [7.05, 10.836, 5.355], [8.385, 0.727, 2.491], [8.897, 4.482, 8.736], [1.052, 3.221, 6.192], [6.384, 2.829, 6.488], [13.87, 0.395, 12.69], [12.622, 3.897, 3.83], [8.661, 12.908, 7.532], [4.544, 1.861, 1.184], [13.788, 7.443, 3.445], [0.104, 5.254, 3.473], [12.731, 12.924, 9.189], [13.021, 13.026, 11.512], [10.876, 5.22, 4.829], [10.802, 8.546, 1.254], [6.573, 13.108, 4.935], [0.864, 5.488, 5.684], [6.348, 13.999, 2.794], [7.551, 2.38, 13.796], [1.199, 8.66, 4.336], [3.026, 11.323, 5.585], [9.554, 7.281, 13.996], [4.717, 6.839, 10.748], [2.367, 2.736, 0.916], [13.381, 2.408, 5.494], [9.539, 8.651, 11.965], [13.465, 1.059, 2.044], [1.815, 0.493, 12.626], [9.739, 8.288, 3.374], [8.56, 14.152, 5.576], [6.95, 7.465, 10.882], [13.213, 8.586, 1.471], [10.917, 10.452, 12.506]], "Te": [[6.262, 0.982, 12.121], [13.533, 7.555, 11.712], [5.549, 4.824, 5.196], [7.593, 9.617, 3.177], [13.513, 0.094, 4.426], [6.182, 12.513, 0.795], [10.478, 12.813, 11.808], [10.724, 14.128, 8.222], [0.887, 10.235, 6.296], [2.495, 2.87, 12.81], [9.984, 13.533, 3.588], [10.393, 10.905, 0.508], [13.973, 5.118, 14.295], [13.686, 6.883, 7.2], [3.215, 8.538, 11.847], [9.697, 3.048, 10.642], [12.11, 2.984, 7.627], [4.922, 9.721, 6.17], [2.879, 6.897, 5.042], [12.48, 10.42, 8.922]]}}, "structure_relaxed_by_dft": {"cubic_cell_side_angstrom": 14.431, "positions_angstrom": {"Se": [[6.168, 3.467, 0.853], [14.43, 11.403, 12.337], [6.6, 3.946, 8.627], [13.95, 10.736, 1.866], [8.711, 10.73, 6.956], [3.172, 13.08, 7.01], [3.219, 6.155, 1.036], [7.571, 7.372, 7.208], [10.469, 5.121, 13.764], [14.296, 14.134, 7.906], [9.317, 6.021, 3.389], [10.907, 9.015, 5.211], [9.175, 1.056, 0.366], [2.311, 2.773, 4.512], [8.504, 2.784, 3.539], [1.448, 3.058, 8.531], [2.173, 14.366, 10.512], [3.087, 13.294, 13.646], [6.722, 13.504, 8.632], [12.022, 2.822, 1.964], [4.622, 0.99, 3.28], [5.066, 4.981, 12.131], [2.748, 12.076, 3.351], [3.063, 9.793, 0.762], [4.602, 1.537, 6.843], [7.415, 7.038, 0.205], [10.421, 7.635, 9.993], [7.536, 9.544, 11.467], [3.947, 6.537, 8.604], [13.453, 2.026, 11.08], [1.263, 0.855, 1.481], [12.569, 14.393, 0.193]], "Si": [[4.958, 0.08, 14.108], [12.951, 9.953, 11.457], [8.525, 2.133, 5.733], [7.11, 5.902, 12.643], [0.561, 1.192, 9.524], [2.315, 7.861, 14.212], [8.473, 6.764, 9.249], [1.679, 10.18, 2.564], [8.686, 4.161, 12.67], [9.979, 3.843, 6.653], [1.422, 4.813, 1.636], [5.839, 5.877, 7.449], [14.386, 7.536, 14.112], [5.337, 13.807, 6.776], [12.248, 7.157, 5.201], [7.074, 10.883, 5.316], [8.41, 0.735, 2.488], [8.909, 4.52, 8.727], [1.029, 3.203, 6.225], [6.41, 2.824, 6.51], [13.855, 0.386, 12.747], [12.643, 3.907, 3.877], [8.677, 12.931, 7.539], [4.536, 1.887, 1.192], [13.807, 7.436, 3.454], [0.114, 5.25, 3.549], [12.827, 12.924, 9.225], [13.02, 13.044, 11.548], [10.901, 5.23, 4.856], [10.827, 8.536, 1.235], [6.631, 13.167, 4.933], [0.851, 5.47, 5.756], [6.37, 14.061, 2.805], [7.571, 2.382, 13.814], [1.216, 8.64, 4.303], [3.02, 11.358, 5.525], [9.627, 7.274, 13.969], [4.723, 6.828, 10.785], [2.369, 2.767, 0.951], [13.379, 2.4, 5.522], [9.587, 8.651, 11.951], [13.478, 1.093, 2.041], [1.775, 0.495, 12.7], [9.777, 8.292, 3.36], [8.63, 14.187, 5.588], [6.966, 7.424, 10.908], [13.211, 8.553, 1.474], [10.927, 10.47, 12.513]], "Te": [[6.272, 1.007, 12.139], [13.53, 7.532, 11.729], [5.597, 4.813, 5.188], [7.599, 9.582, 3.175], [13.577, 0.126, 4.416], [6.197, 12.588, 0.794], [10.461, 12.817, 11.799], [10.82, 14.064, 8.168], [0.912, 10.213, 6.27], [2.453, 2.886, 12.848], [9.987, 13.511, 3.571], [10.378, 10.892, 0.494], [13.99, 5.083, 14.365], [13.684, 6.905, 7.239], [3.158, 8.502, 11.841], [9.648, 3.003, 10.598], [12.093, 2.986, 7.654], [4.924, 9.761, 6.077], [2.864, 6.884, 5.088], [12.681, 10.415, 8.955]]}}, "run_times": ["melt and quench on a learned NEP in LAMMPS, and an anneal on PET-MAD-S 1.6, 6 runs (100 atoms): 922 to 1,605 s each on 4 vCPUs (AMD EPYC).", "r²SCAN+rVV10 relaxation in VASP, 6 runs (100 atoms): 298 to 776 s each on 16 vCPUs (AMD EPYC, Intel Xeon).", "r²SCAN response to a field in VASP, 4 runs (100 atoms): 1,409 to 2,392 s each on 16 vCPUs (AMD EPYC).", "r²SCAN+rVV10 force constants in VASP, 4 runs (100 atoms): 327 to 518 s each on 16 vCPUs (Intel Xeon).", "r²SCAN+rVV10 elastic constants in VASP, 6 runs (100 atoms): 694 to 1,264 s each on 16 vCPUs (AMD EPYC, Intel Xeon).", "HSE06 levels in VASP, 4 runs (100 atoms): 99 to 231 s each on 16 vCPUs (AMD EPYC, Intel Xeon).", "r²SCAN optical spectrum in VASP, 4 runs (100 atoms): 353 to 601 s each on 16 vCPUs (AMD EPYC)."]}